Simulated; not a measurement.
{"formula": "Y6AgGa5", "space_group": "Cmmm", "property": "Bader charges", "method": {"name": "r²SCAN, with Bader's analysis of the density", "program": "our DFT code", "known_error": "In our tests on over 100 crystals, our DFT code's and VASP's mean charges of an element differed by 0.01 e in the median, and by about 0.3 e at most, in perchlorates, where our DFT code's match a calculation with all the electrons."}, "notes": ["A Bader charge is not an oxidation state: in a salt it's usually smaller, and in an alloy it also counts how the atoms share the space.", "Our own script averages the atoms' charges, and gives any maximum of the density on a bond between two like atoms of a non-metal or metalloid to those atoms.", "Electrons between the atoms, as in an electride, count as an atom's unless the density has a maximum there."], "structure": {"cell": {"a": 5.065, "b": 15.225, "c": 7.147}, "sites": [["Y", "4k", 0, 0, 0.2532], ["Y", "8n", 0, 0.3317, 0.2506], ["Ag", "2b", 0.5, 0, 0], ["Ga", "2c", 0.5, 0, 0.5], ["Ga", "4i", 0, 0.1604, 0], ["Ga", "4j", 0, 0.1657, 0.5]], "relaxed_in": "r²SCAN", "starting_structure": "a calculated one from the Alexandria database"}, "values": {"mean_charges_e": {"Y": 1.49, "Ag": -1.28, "Ga": -1.53}, "mean_basin_volumes_Å3": {"Y": 17.2, "Ag": 27.5, "Ga": 28.9}}, "ground_state": {"method": "r²SCAN", "program": "our DFT code", "energy_above_hull_meV_per_atom": 85, "magnetic_order": "none"}, "run_times": {"this_property": ["Our DFT code, r²SCAN single point with Bader charges (12 atoms, 320 k-points): 6 s on 16 vCPUs (AMD EPYC)."]}}